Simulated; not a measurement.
{"formula": "In2Se2S", "space_group": "I4_1md", "property": "spontaneous polarisation and its reversal", "method": {"name": "r²SCAN+rVV10, by the Berry phase along a path from a relaxed non-polar structure, at 0 K", "program": "The DFT code, with our own scripts for that structure, the path, the branch and the barrier", "known_error": "The error of these figures isn't known, since our tests against measurement counted no such run."}, "notes": ["Of two far references that were found, DFT was given only the one that a learned potential, PET-OMat, chose after relaxing each itself. No value here is the potential's.", "References were sought only in the crystal's primitive cell. An antipolar order that needs a larger cell wasn't tried, and could lie far lower, even below the crystal.", "The search can miss a real ferroelectric, as in our tests it did NaNO₂, which reverses by turning its groups.", "The remaining notes are on the crystal's structure and ground state.", "The gap in r²SCAN+rVV10 is typically 20 to 30% too narrow, by our tests."], "caution": "Some of these results are doubtful; see the notes after them.", "structure": {"cell": {"a": 7.421, "c": 11.952}, "sites": [["In", "8b", 0, 0.2388, 0], ["Se", "8b", 0, 0.24, 0.2171], ["S", "4a", 0, 0, 0.6297]], "relaxed_in": "r²SCAN+rVV10", "starting_structure": "a calculated one from the Alexandria database"}, "values": {"spontaneous_polarisation_μC_per_cm2": null, "switching_barrier_upper_bound_meV_per_atom": null, "polar_well_depth_upper_bound_meV_per_atom": null, "ideal_switching_field_upper_bound_MV_per_cm": null}, "ground_state": {"method": "r²SCAN+rVV10", "program": "dft", "energy_above_hull_meV_per_atom": 86, "magnetic_order": "none"}, "notes_on_the_results": {"notes": ["This run failed a check, so its figures are only in these notes, as calculated, and aren't given as values. The route that was found is so long and so high that it says little of the crystal's own polarisation.", "The polarisation came out as 56.0 μC/cm², along −c. The polarisation is the change from the reference, a non-polar structure halfway to the reversed crystal, on the one branch that the Berry phase follows over 11 points of a path from there to the crystal, which are interpolated and not relaxed. It is the charge that this route carries, and one that moves other atoms, or turns whole molecules, can give another size or the opposite sign.", "Relaxed with its symmetry held, the reference has space group Imma, and came out 526 meV per atom above the crystal.", "With its own axes and origin, it has a = 7.744 Å, b = 8.008 Å and c = 10.945 Å, with In at 4a (0, 0, 0), In at 4e (0, 0.25, 0.3925), Se at 4c (0.25, 0.25, 0.25), Se at 4e (0, 0.25, 0.8606) and S at 4b (0, 0, 0.5).", "From the reference to the crystal, the crystal's sites move along the polarisation by In +0.80, Se −0.30 and S 0.00 Å, measured from the mean of the S atoms. The largest shift in any direction is 1.99 Å, of In.", "Barrier to reversal: 526 meV per atom, since the reference is the top of the path. Another route could be easier.", "Ideal switching field: 117 MV/cm, from the path's steepest slope of the energy against the polarisation, with the whole crystal turning over at once. Real crystals switch at far lower fields, by moving the walls between domains, if they don't break down first.", "The path has a gap at every point that was calculated, and the reference's is 0.42 eV.", "The search found only far references, which take a large shear, or a shift of over 1.2 Å for some atom or 0.56 Å as a root mean square. A real crystal may well not switch by so long a route.", "A path with a barrier of over 300 meV per atom doesn't show that a field could reverse the crystal."]}, "run_times": {"this_property": ["The learned potential PET-OMat, screening of polarisation-switching paths (10 atoms, 2 paths): 21 s on 4 vCPUs (AMD EPYC).", "r²SCAN+rVV10 relaxation, 3 runs (10 atoms): from 17 s (5×5×5 k-mesh, 2 steps) to 25 s (60 k-points, 6 steps) on 16 vCPUs (Intel Xeon), summing to 67 s.", "r²SCAN+rVV10 single point with band energies, 2 runs (10 atoms, 4×4×4 k-mesh): 5 s (bands at 27 k-points) and 15 s (bands at 135 k-points) on 16 vCPUs.", "r²SCAN+rVV10 single point with Berry-phase polarisation, 10 runs (10 atoms, 5×5×5 k-mesh): 10 to 21 s each on 16 vCPUs (Intel Xeon), summing to 2.4 min.", "r²SCAN+rVV10 single point with Berry-phase polarisation (10 atoms, 5×5×5 k-mesh): 16 s on 4 vCPUs (Intel Xeon).", "Together these used 64 vCPU-minutes."]}}